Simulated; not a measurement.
{"formula": "RbNpS2", "space_group": "P6_3/mmc", "property": "refractive index and optical absorption", "method": {"name": "r²SCAN+rVV10 by independent particles, moved to HSE06's gap, without excitons, local fields, phonons or spin–orbit coupling", "program": "dft", "known_error": "In our test on PbTe, whose gap spin–orbit coupling nearly closes, this method falsely made it a solar cell of 28% efficiency."}, "notes": ["Spin–orbit coupling, which is left out, splits a partly filled f shell, and may change the gap and this spectrum markedly.", "The onsets share the error of HSE06's gap. We have no test on such magnets, and in our tests on four magnetic dioxides of actinides HSE06 missed the measured gap by 0.3 eV on average.", "The remaining notes are on the crystal's structure and ground state.", "A partly filled 5f shell has several states in r²SCAN, and a calculation can end in one that is up to 0.1 eV per atom above the lowest, with another gap and another ranking of the magnetic orders.", "The ground state's moments on neptunium are the spins alone, without the orbital moments that spin–orbit coupling brings. The real moments on neptunium, and their order, may be quite different, or they may vanish.", "r²SCAN puts the filled 5f levels of neptunium too high and the empty ones too low, so the real gap may be much wider than r²SCAN's.", "The ground state's two gaps alone don't show whether spin–orbit coupling has inverted the bands.", "With spin–orbit coupling a gap in r²SCAN+rVV10 is usually too narrow, unless the bands are inverted, so it needn't be nearer the real one than the gap without.", "r²SCAN+rVV10 can choose the wrong magnetic order, or give one to a crystal that really has none."], "caution": "Some of these results are doubtful; see the notes after them.", "values": {"refractive_index_at_long_wavelengths": 2.43, "electronic_permittivity": 5.98, "refractive_index_at_589_nm": 2.37, "refractive_index_at_589_nm_by_polarisation": {"across c": 2.25, "along c": 2.21}, "birefringence_at_long_wavelengths": 0.601, "birefringence_at_589_nm": 0.302, "abbe_number": null, "onset_of_direct_absorption_at_1_per_μm_eV": 1.4, "onset_above_band_gap_eV": 0.03, "onset_of_direct_absorption_at_10_per_μm_eV": 1.79, "direct_absorption_at_589_nm_per_μm": 23, "efficiency_of_an_ideal_solar_cell_0.5_μm_thick_by_direct_absorption_percent": 32.3}, "structure": {"cell": {"a": 4.159, "c": 15.287}, "sites": [["Rb", "2c", "1/3", "2/3", 0.25], ["Np", "2a", 0, 0, 0], ["S", "4f", "1/3", "2/3", 0.5991]], "relaxed_in": "r²SCAN+rVV10", "starting_structure": "a calculated one from the Alexandria database"}, "ground_state": {"method": "r²SCAN+rVV10", "program": "dft", "energy_above_hull_meV_per_atom": 0, "magnetic_order": "ferromagnetic", "kind_of_order_is_decided_in_this_method": false}, "notes_on_the_results": {"notes": ["Spin–orbit coupling takes much of r²SCAN+rVV10's gap, so this spectrum, which lacks it, may be far from the real one.", "Every transition is moved up by 0.85 eV, which makes the least direct gap 1.40 eV, as in HSE06. The band gap in HSE06 is 1.37 eV, and without phonons nothing is absorbed between the two.", "The transition across r²SCAN+rVV10's least direct gap, at M, is weak: its Kane energy 2|p|²/m is 0.96 eV, as a mean over polarisations (1.4 across c and 0.00 along c). The first transition at that point whose mean Kane energy is 1 eV or more lies 0.50 eV higher.", "Some polarisation reaches 1 per μm at 1.40 eV, and at 1.51 eV all of them do, a spread of 0.10 eV. By axis, it is first reached at 1.40 eV across c and 1.51 eV along c.", "Up to 8 eV, the mean ε₂, smoothed by 0.1 eV, has peaks of 4.5 at 2.0 eV, 2.5 at 2.9 eV, 4.5 at 5.0 eV and 5.0 at 5.6 eV.", "Light of 589 nm lies above the direct gap, so the index there is the real part of a complex one, which we haven't tested and which can change fast with the wavelength. The mean index doesn't rise from 656 nm to 486, where it is 2.75 and 2.07, so it has no Abbe number.", "The mean indices, the absorption, its onsets and the efficiency are from n and k averaged over the three principal polarisations, whose permittivities are the eigenvalues of the complex tensor. The electronic permittivity is the mean of those eigenvalues in the static limit, and so needn't be the mean index squared. At 589 nm the three polarisations have indices of 2.21, 2.39 and 2.51, and coefficients 4πk/λ of 3.2, 56 and 8.0 per μm. The calculated state has less symmetry than the space group, so the principal polarisations aren't those that the space group singles out, and this spectrum is that of one domain. A figure across c is from ε averaged over that plane. The onsets that are given for single polarisations are for linear ones, which needn't be these. Where the polarisations differ much, a real film or powder can be far from their mean, depending on its grains' size and orientation. Strong transitions at lower photon energies push at least one polarisation's ε₁ near or below zero there. Local fields and those transitions' lifetimes would move and weaken that resonance, so the values at this wavelength are only rough.", "Sunlight (AM1.5G) offers 33.9 mA/cm² above the band gap of 1.37 eV, of which a film 500 nm thick on a mirror, with no reflection at its front, absorbs 32.5. With only the radiative loss of a perfect absorber with that gap, a film's efficiency would be 32.3%. That is as uncertain as the absorption near the edge.", "The shift exceeds the gap that it corrects, so the strength of the absorption near the edge is uncertain. Where that absorption is strong, the index is uncertain too, even at long wavelengths. In a magnet one shift for all transitions is crude, and those within an ion's own shell, which colour many such crystals, are missing. Its magnetic order, with its orbitals, has less symmetry than the given structure, and so adds to any difference between polarisations. Domains, or warmth, would average that part out. With Np, spin–orbit coupling could lower the edge by anything from almost nothing to about 1.2 eV, and no value from this spectrum is corrected for that. If p, d or f levels of Np form a band edge, spin–orbit coupling mixes them, which can brighten a weak or forbidden transition, though not one that parity forbids, and can shrink the spread between polarisations. r²SCAN+rVV10 misplaces the f levels of Np, so the transitions from or to them are unreliable.", "The order of its orbitals, or a slight distortion, splits polarisations that the given structure makes alike, so the spread of the onsets is unsure, and the birefringence may owe something to that order.", "The remaining notes are on the crystal's structure and ground state.", "The magnetic order is undecided, since the lowest states are too close to rank with confidence."]}, "run_times": {"this_property": ["HSE06 single point with band energies, 2 runs (8 atoms, 30 k-points, bands at 5 k-points, spin-polarised): 3.8 to 7.2 min each on 16 vCPUs (Intel Xeon).", "PBEsol+U single point, 3 runs (8 atoms, 12 k-points, spin-polarised): 28 s to 2.7 min each on 4 vCPUs (Intel Xeon), summing to 4.6 min.", "PBEsol+U search for the lowest filling of the orbitals (8 atoms, 12 k-points, spin-polarised, light settings): 5.4 min on 4 vCPUs (Intel Xeon).", "r²SCAN+rVV10 single point with independent-particle optics, 2 runs (8 atoms, 168 k-points, spin-polarised): 6.6 min (1 k-point for the optics, 38 empty bands) and 44 min (65 empty bands, k·p interpolation between the k-points) on 4 vCPUs (Intel Xeon).", "Together these used 7.0 vCPU-hours."]}}